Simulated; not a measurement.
{"formula": "Rb2BaCdAs2", "space_group": "Pmc2_1", "property": "effective masses", "method": {"name": "r²SCAN+rVV10 without spin–orbit coupling or phonons, as the bare bands' conductivity masses, averaged over each edge's carriers at 300 K", "program": "The DFT code and BoltzTraP2 26.3.1", "known_error": "In our tests against HSE06 with spin–orbit coupling, r²SCAN's mean masses were 8% off for the electrons of 12 semiconductors and 13% off for the holes of nine, which were mostly too light."}, "notes": ["A carrier's mass is the harmonic mean over directions.", "The distance to the next band is the least at one k-point, among the states within 0.1 eV of the edge.", "Coordinates of k are in the reciprocal axes of the conventional cell."], "caution": "The crystal's structure or ground state is in some doubt; see the notes after the results.", "structure": {"cell": {"a": 4.832, "b": 9.694, "c": 8.145}, "sites": [["Rb", "2a", 0, 0.1632, 0], ["Rb", "2b", 0.5, 0.0767, 0.3206], ["Ba", "2a", 0, 0.4477, 0.3415], ["Cd", "2b", 0.5, 0.3249, 0.6819], ["As", "2a", 0, 0.1893, 0.5982], ["As", "2b", 0.5, 0.3974, 0.0463]], "relaxed_in": "r²SCAN+rVV10", "starting_structure": "a calculated one from the Alexandria database"}, "values": {"electron_mass_mₑ": 0.15, "electron_masses_by_direction_mₑ": {"along a": 0.11, "along c": 0.18, "along b": 0.21}, "electron_density_of_states_mass_mₑ": 0.15, "effective_density_of_conduction_states_at_300_K_per_cm3": 1.4e+18, "conduction_bottom_at": "Γ", "distance_to_the_next_conduction_band_eV": 1.32, "hole_mass_mₑ": 1.2, "hole_masses_by_direction_mₑ": {"along a": 0.85, "along c": 0.86, "along b": 11}, "hole_density_of_states_mass_mₑ": 1.7, "effective_density_of_valence_states_at_300_K_per_cm3": 5.4e+19, "valence_top_at": "zone-boundary point k = (0, 0.5, 0)", "distance_to_the_next_valence_band_eV": 0.04}, "ground_state": {"method": "r²SCAN+rVV10", "program": "dft", "energy_above_hull_meV_per_atom": 2, "magnetic_order": "none"}, "notes_on_the_results": {"notes": ["The remaining notes are on the crystal's structure and ground state.", "At its size, the gap in r²SCAN+rVV10 is typically 20 to 40% too narrow, by our tests, and can be under half the real one."]}, "run_times": {"this_property": ["r²SCAN+rVV10 single point with band energies, 6 runs (12 atoms, 60 k-points): from 15 s (bands at 36 k-points) to 63 s (bands at 320 k-points) on 16 vCPUs (Intel Xeon), summing to 3.7 min.", "BoltzTraP2, band interpolation and Boltzmann transport (12 atoms, 5 bands, 423 irreducible k-points): 10 s on 4 vCPUs (Intel Xeon).", "Together these used 60 vCPU-minutes."]}}